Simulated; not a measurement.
{"formula": "SrHfO3", "space_group": "Pnma", "property": "point defect", "of": {"defect": "Hf on Sr's site"}, "method": {"name": "r²SCAN supercell at one k-point, searched from several starting structures in PBEsol, relaxed in VASP, given its energies by single points in our DFT code, corrected for its size, and set against HSE06's band edges, with VASP's changes of energy in a larger supercell of 200 atoms", "program": "VASP 6.6.1 for the supercells' structures, with our DFT code for their energies, our DFT code for the band edges and the permittivity, and pydefect 0.10.1 for the correction", "known_error": "This sort of defect wasn't checked systematically, but donors' levels deeper than 0.1 eV were 0.4 eV from measured ones on average, and anion vacancies' 0.6 eV; formation energies were 0.5 eV off for Schottky and Frenkel pairs, nearly all in halides, and a like calculation of neutral oxygen vacancies was 0.8 eV off; those tests had no larger supercell. All those tests but the oxygen vacancies' had VASP's energies for the supercells, and not our DFT code's. The cells weren't relaxed again in our DFT code, which would usually change the energies only slightly. A capture's relaxation and emission peak are more sensitive to that."}, "notes": ["Charges from +2 to −2 were calculated, in a supercell of 80 atoms whose images lie 11.5 Å apart. There, at one mean-value k-point, away from Γ, VASP relaxed 32 defect structures with PBEsol, and then, with r²SCAN, the best at each charge that the defect held. A relaxation stops, often at its first step in the second functional, once it is predicted to gain under 4 meV more in the first or 8 meV in the second, and that gain is counted. One that runs out of steps may have up to 50 meV left. The size correction (after Kumagai and Oba) uses a static permittivity of 27 to 31 by axis.", "The remaining notes are on the crystal's structure and ground state.", "The gap in r²SCAN is typically 20 to 30% too narrow, by our tests.", "With spin–orbit coupling a gap in r²SCAN is usually too narrow, so it needn't be nearer the real one than the gap without."], "caution": "Some of these results are doubtful; see the notes after them.", "structure": {"cell": {"a": 5.798, "b": 8.164, "c": 5.768}, "sites": [["Sr", "4c", 0.0264, 0.25, 0.4943], ["Hf", "4a", 0, 0, 0], ["O", "4c", 0.4849, 0.25, 0.5694], ["O", "8d", 0.2176, 0.5365, 0.7175]], "relaxed_in": "r²SCAN", "starting_structure": "a calculated one from the Materials Project"}, "values": {"host_band_gap_eV": 5.86, "stable_charges": null, "transition_levels": [{"charges": "+2/+1", "above_valence_band_eV": 5.26, "below_conduction_band_eV": 0.6, "kind": "electron localised at the defect"}, {"charges": "+1/0", "above_valence_band_eV": null, "below_conduction_band_eV": null}, {"charges": "0/-1", "above_valence_band_eV": null, "below_conduction_band_eV": null}, {"charges": "-1/-2", "above_valence_band_eV": 5.6, "below_conduction_band_eV": 0.26}], "formation_energy_with_fermi_level_at_valence_band_top_eV": {"+2": -7.23, "+1": -1.97, "0": null, "-1": 9.08, "-2": 14.67}, "formation_energy_with_fermi_level_in_mid_gap_eV": -1.37, "growth_for_these_energies": {"favours_the_defect": "most", "chemical_potentials_from_elements_at_0_K_eV": {"Hf": -0.06, "Sr": -1.18}, "in_equilibrium_with": ["solid HfO₂ from the Materials Project", "solid Hf₆O (structure by analogy)"]}, "opposite_growth": {"chemical_potentials_from_elements_at_0_K_eV": {"Hf": -10.11, "Sr": -4.85}, "in_equilibrium_with": ["O₂ gas at 1000 K and 1 bar", "solid SrO from the Materials Project"], "adds_to_formation_energy_eV": 6.38}, "unpaired_electrons": {"+2": 0, "+1": 1, "0": 0, "-1": 1, "-2": 0}}, "ground_state": {"method": "r²SCAN", "program": "our DFT code", "energy_above_hull_meV_per_atom": 0, "magnetic_order": "none"}, "notes_on_the_results": {"notes": ["Aligned by the mean electrostatic potential, HSE06's valence-band top lies 0.72 eV below r²SCAN's, and its conduction-band bottom 0.36 eV above r²SCAN's, whose gap is 4.77 eV with the supercell's settings. These values leave out spin–orbit coupling, which narrows the ground state's gap by 0.11 eV. Unless it is said below, a deep level stays put while those edges move, so its depth changes by that edge's shift.", "The formation energies and levels are from single points in our DFT code with r²SCAN, at the same k-point, on the structures that VASP relaxed: the perfect cell's and the defect's at charges of +2, +1, 0, −1 and −2, and also as the trapped electron distorts it. The elements' energies are our DFT code's too, as the chemical potentials are. The structures, the spins, the orbitals that decide which states count, the changes in the larger supercell and the relaxation that follows a capture are VASP's. So are r²SCAN's own gap and band edges above, and the energy by which the perfect crystal traps a carrier, which therefore compares only roughly with the energies here.", "With r²SCAN, VASP also relaxed the states that are stable or nearly so in a larger supercell, of 200 atoms whose images lie 15.3 Å apart, and corrected them likewise. That changed their energies by −0.13 eV at +2, +0.15 eV at +1 with the electron trapped, +0.06 eV at 0, +0.08 eV at −1 and −0.05 eV at −2. The results include those changes, while the structures, the relaxation that follows a capture and any other state's energy are the first cell's. Counting from the valence-band top, the first cell alone gave (+2/+1) at 4.98 eV; (+1/−1) unsettled at 5.56 eV; (−1/−2) at 5.72 eV. Not all of that is settled. A still larger cell might move (+2/+1), (−1/−2) and the formation energy by up to as much again, either way.", "At the level (+2/+1) the electron is localised on a single Hf (one with 6 O neighbours). Its energy is taken from the orbital that it fills, in the distorted cell with that orbital empty, since r²SCAN would spread it out, and moves with the conduction-band bottom from r²SCAN to HSE06.", "At a charge of +2, it has 8 O at 2.16 to 3.04 Å, where Sr had 8 O at 2.53 to 2.89 Å, and lies 0.3 Å off the site. At a charge of −1, with one unpaired electron and 78% of the atoms' spin on one Hf, it has 6 O at 2.26 to 2.41 Å, where Sr had 8 O at 2.53 to 2.89 Å (of which 3 O are now 3.50 to 3.82 Å away), and lies 1.1 Å off the site. At a charge of −2, it has 5 O at 2.14 to 2.73 Å, where Sr had 8 O at 2.53 to 2.89 Å (of which 4 O are now 3.39 to 4.16 Å away), and lies 1.3 Å off the site. At a charge of +1 the defect has the localised electron. 62% of its orbital is on one Hf, with 13% on another Hf nearby. The first Hf's 6 bonds to O, of 2.16 to 2.25 Å, change by between −0.06 and +1.54 Å. The Hf moves 0.65 Å relative to those neighbours.", "No figures are given for its capture of a hole at a charge of +1, since the larger supercell changed the energies of the two charges very unequally, but the atoms' relaxation between them was calculated only in the smaller one.", "Where Hf has a partly filled d or f shell, its levels are less sure, since r²SCAN misplaces such a shell. That near the conduction-band bottom, and at so high a charge, (−1/−2) may not lie in the gap at all, given the error of the correction for the cell's size.", "The closed shell at a charge of 0 came out unstable beside a stable open one, from whose structure it wasn't started. So a lower form or spin of it may have been missed, and its energy and levels aren't settled.", "These numbers aren't settled, and are only for information. The charges that came out stable are +2, +1, −1 and −2. With the Fermi level at the valence-band top, the formation energy came out at 3.69 eV at a charge of 0. Counted from the valence-band top, the runs put the level (+1/−1) at 5.52 eV.", "O₂ is taken as no richer than at 1000 K and 1 bar, and all else is at 0 K. With the Fermi level less than 3.61 eV above the valence-band top its energy is below zero, so it would form until it had pushed the Fermi level back.", "The level (−1/−2) lies inside r²SCAN's own conduction band, and would leave the gap if it moved with that edge to HSE06's. Its structure at a charge of 0 isn't described here, and may differ by bonds that are broken or made. Each charge's spin was chosen at a k-point that splits degenerate levels, and in PBEsol unless another came close there, so a higher one may be the true one. Only the nearest neighbours are listed, so longer bonds may be left out. HSE06 often makes so wide a gap too narrow, by a few tenths of an eV or, in the widest, by over 2 eV, so levels may lie further from one edge or both than is given, and one just inside the true gap may be missed. The edges' error also passes into the formation energies of charged states, and of those with a shallow or localised carrier."]}, "run_times": {"this_property": ["Our DFT code, r²SCAN single point, 8 runs: from 7 s (20 atoms, 36 k-points) to 79 s (80 atoms, 1 k-point, spin-polarised, charged cell) on 4 vCPUs, summing to 5.9 min.", "Our DFT code, HSE06 single point with band energies (20 atoms, 24 k-points, bands at 5 k-points): 2.0 min on 16 vCPUs (AMD EPYC).", "Our DFT code, r²SCAN single point with band energies, 2 runs (20 atoms, 64 k-points): 17 s (bands at 4 k-points) and 56 s (bands at 14 k-points) on 4 vCPUs.", "Our DFT code, r²SCAN DFPT Γ-point phonons, permittivity and Born charges with their ground state (20 atoms, 36 k-points, further k-points of its own for the field's response): 66 s on 16 vCPUs (AMD EPYC).", "pydefect, finite-size charge corrections, 37 runs: 2 to 4 s each on 4 vCPUs, summing to 86 s.", "Its runs, timed or not, include those on the perfect crystal, and any on an element, but not those behind its hull of competing phases."]}}